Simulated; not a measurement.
{"formula": "Na2Ta4O11", "space_group": "R-3c", "property": "point defect", "of": {"defect": "Ta vacancy", "site": ["Ta", "6b", 0, 0, 0]}, "method": {"name": "r²SCAN supercell at one k-point, searched from several starting structures in PBEsol, corrected for its size, and set against HSE06's band edges", "program": "VASP 6.6.1, with our DFT code for the band edges and the permittivity, our DFT code for the search for higher spins, and pydefect 0.10.1 for the correction"}, "notes": ["The remaining notes are on the crystal's structure and ground state.", "In a wide-gap oxide of Ti, V, Nb, Ta, Mo or W, the gap in r²SCAN is typically 0 to 15% below the measured edge of absorption, by our tests.", "With spin–orbit coupling a gap in r²SCAN is usually too narrow, so it needn't be nearer the real one than the gap without."], "caution": "Some of these results are doubtful; see the notes after them.", "values": {"host_band_gap_eV": 5.01, "stable_charges": null, "transition_levels": [{"charges": "+3/+1", "above_valence_band_eV": null, "below_conduction_band_eV": null}, {"charges": "+1/0", "above_valence_band_eV": null, "below_conduction_band_eV": null}, {"charges": "0/-1", "above_valence_band_eV": 1.96, "below_conduction_band_eV": 3.06}, {"charges": "-1/-5", "above_valence_band_eV": 2.06, "below_conduction_band_eV": 2.96}], "formation_energy_with_fermi_level_at_valence_band_top_eV": {"+3": 2.73, "+2": 4.7, "+1": null, "0": 7.56, "-1": 9.51, "-2": 11.77, "-3": 14.07, "-5": null}, "formation_energy_with_fermi_level_in_mid_gap_eV": null, "growth_for_these_energies": {"favours_the_defect": "most", "chemical_potentials_from_elements_at_0_K_eV": {"Ta": -8.21}, "in_equilibrium_with": ["O₂ gas at 1000 K and 1 bar", "solid NaTaO₃ from the Materials Project"]}, "opposite_growth": {"chemical_potentials_from_elements_at_0_K_eV": {"Ta": -0.6}, "in_equilibrium_with": ["solid NaTaO₃ from the Materials Project", "solid NaTa₃O₆ from our own calculations"], "adds_to_formation_energy_eV": 7.6}, "unpaired_electrons": {"+3": 2, "+1": 0, "0": 1, "-1": 2, "-5": null}}, "structure": {"cell": {"a": 6.212, "c": 36.685}, "sites": [["Na", "12c", 0, 0, 0.1655], ["Ta", "6b", 0, 0, 0], ["Ta", "18e", 0.3633, 0, 0.25], ["O", "12c", 0, 0, 0.0939], ["O", "18e", 0.752, 0, 0.25], ["O", "36f", 0.0319, 0.2775, 0.5307]], "relaxed_in": "r²SCAN", "starting_structure": "a measured one from the Crystallography Open Database"}, "ground_state": {"method": "r²SCAN", "program": "our DFT code", "energy_above_hull_meV_per_atom": 0, "magnetic_order": "none"}, "notes_on_the_results": {"notes": ["Charges from +3 to −5 were calculated, in a supercell of 102 atoms whose images lie 10.8 Å apart. There, at one mean-value k-point, away from Γ, VASP relaxed 70 defect structures with PBEsol, and then, with r²SCAN, the best at each charge that the defect held. A relaxation stops, often at its first step in the second functional, once it is predicted to gain under 4 meV more in the first or 8 meV in the second, and that gain is counted. One that runs out of steps may have up to 50 meV left. The size correction (after Kumagai and Oba) uses a static permittivity of 43 to 75 by axis. Of two sites it is on the one that is lowest at a charge of −5, by 0.62 eV in PBEsol. Its other charges were started only there, and on another site its levels may differ.", "Aligned by the mean electrostatic potential, HSE06's valence-band top lies 0.71 eV below r²SCAN's, and its conduction-band bottom 0.31 eV above r²SCAN's, whose gap is 3.99 eV with the supercell's settings. These values leave out spin–orbit coupling, which narrows the ground state's gap by 0.13 eV. Unless it is said below, a deep level stays put while those edges move, so its depth changes by that edge's shift.", "At a charge of −5, its 6 nearest O (at first 1.98 Å away) move about 0.4 Å outwards. At a charge of −1, with two unpaired electrons and 89% of the atoms' spin on two O, one O atom nearby moves 1.3 Å, and then has 1 O at 1.24 Å. At a charge of 0, with one unpaired electron and 94% of the atoms' spin on three O, one O atom nearby moves 1.4 Å, and then has 2 O at 1.35 to 1.40 Å. At a charge of +3, with two unpaired electrons and 73% of the atoms' spin on three O, one O atom nearby moves 2.8 Å, into the empty site, and then has 2 O at 1.36 Å, while one other O atom moves 1.9 Å, and 5 atoms have between them formed 3 O–O bonds of 1.33 to 1.36 Å.", "At a charge of −3 it or the atoms near it can rearrange, but the best such structure that was found misses being stable by 0.44 eV where it comes nearest: its 6 nearest O (at first 1.98 Å away) move by up to 0.4 Å outwards and 0.1 Å inwards, and two O have formed a bond of 1.45 Å.", "Where a closed shell's last filled and first empty orbitals lay close in energy and were at least partly localised, our DFT code relaxed it in r²SCAN both without spin and as a triplet. For the charge of +3, where they lay 0.72 eV apart, the triplet was then relaxed in VASP too, and there it lies 0.65 eV lower than the closed shell, and so takes its place. No state with opposed spins and no net moment was sought.", "At a charge of −3 or above, the vacancy's holes can bond the anions around it in many ways. So further starting structures brought those anions together, or moved one towards the empty site. The most promising new structures, if any, were also relaxed in r²SCAN, and count where it finds them clearly lower. A still lower one isn't ruled out. At a charge of −5 the correction for the cell's size is 1.7 eV. It takes the charge as a point, and hasn't been tested here at so high a charge, so what rests on that state is less sure than usual.", "The closed shell at a charge of +1 came out unstable beside a stable open one, from whose structure it wasn't started. So a lower form or spin of it may have been missed, and its energy and levels aren't settled. With the Fermi level at the conduction-band bottom, Na on Ta's site and a distant vacancy of Na together cost 1.3 eV less, so there this vacancy may turn into such a pair.", "These numbers aren't settled, and are only for information. The charges that came out stable are +3, 0, −1 and −5. With the Fermi level at the valence-band top, the formation energy came out at 6.76 eV at a charge of +1. Counted from the valence-band top, the runs put the level (+3/0) at 1.61 eV.", "O₂ is taken as no richer than at 1000 K and 1 bar, and all else is at 0 K. With the Fermi level near enough to the conduction-band bottom its energy is below zero, so it would form until it had pushed the Fermi level back.", "The size correction reaches 1.7 eV, so the energy at a charge of −5 is less sure. Its structure at a charge of +1 isn't described here, and may differ by bonds that are broken or made. Each charge's spin was chosen at a k-point that splits degenerate levels, and in PBEsol unless another came close there or a triplet was run as above, so a higher one may be the true one. Only the nearest neighbours are listed, so longer bonds may be left out. In such a compound of Ta, HSE06's gap may be too wide as well as too narrow, and the levels' depths err with it. The edges' error also passes into the formation energies of charged states, and of those with a shallow or localised carrier.", "Separate calculations, on this crystal or similar ones, suggest that, at a charge of −2, −4 or −5, the vacancy may have a lower structure than this search found, in which an atom of another element has left its own site for the empty one. So the values that this is estimated to change most aren't given, and others may be off by some tenths of an eV. The other values and notes are for the structures that were found, which may persist behind a barrier that wasn't calculated.", "The remaining notes are on the crystal's structure and ground state.", "The ground state's band edges weren't searched for again with spin–orbit coupling, so its gap with that may be too wide."], "on_the_method": {"known_error": "This sort of defect wasn't checked systematically, but donors' levels deeper than 0.1 eV were 0.4 eV from measured ones on average, and anion vacancies' 0.6 eV; formation energies were 0.5 eV off for Schottky and Frenkel pairs, nearly all in halides, and a like calculation of neutral oxygen vacancies was 0.8 eV off."}}, "run_times": {"this_property": ["Our DFT code, r²SCAN single point (34 atoms, 32 k-points): 26 s on 4 vCPUs (Intel Xeon).", "Our DFT code, HSE06 single point (34 atoms, 16 k-points): 34 s on 16 vCPUs (AMD EPYC).", "Our DFT code, r²SCAN single point with band energies (34 atoms, 50 k-points, bands at 4 k-points): 13 s on 4 vCPUs (AMD EPYC).", "Our DFT code, r²SCAN DFPT Γ-point phonons, permittivity and Born charges with their ground state (34 atoms, 32 k-points, further k-points of its own for the field's response): 93 s on 16 vCPUs (AMD EPYC).", "pydefect, finite-size charge corrections, 91 runs: 2 to 5 s each on 4 vCPUs, summing to 3.5 min.", "Our DFT code, r²SCAN relaxation of a supercell's atoms, to compare its spins, 2 runs (101 atoms, 1 k-point): 5.0 min (3 steps) and 12 min (spin-polarised, 8 steps) on 4 vCPUs (Intel Xeon).", "Its runs, timed or not, include those on the perfect crystal, and any on an element, but not those behind its hull of competing phases."]}}